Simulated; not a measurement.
{"material": "TiN(001) on Ta-ended Ta₂AlC(0001) (211 MAX structure)", "family": "metal films on conducting carbides and nitrides", "design": {"metal": "TiN(001)", "substrate": "Ta2AlC(0001):Ta"}, "interface": "TiN(001) on Ta-ended Ta₂AlC(0001) (211 MAX structure)", "metal_structure": "rock salt", "model": "A clean film on a clean face, at 0 K. It is strained to a common cell with at least six of its atoms to a layer, and never to a smaller one or a multiple of that, even where the two lattices match, so it usually meets the face at many different sites. The work of adhesion is the work to part them, or twice the metal's surface energy if that is less. The contact angle follows from it by the Young–Dupré equation.", "method": "r²SCAN+rVV10 with PAW at 450 eV, in the DFT code. The learned potential PET-MAD searched for the face's reconstruction and the film's placing, and DFT relaxed the lowest that it found, with the ceramic's lower half held and the film's outer layers rigid. There is no dipole correction. Each material's crystal and surface energy, and an insulator's band edges, were calculated once beforehand, and aren't among this design's timed runs.", "check_against_measurements": {"summary": "The work of adhesion was compared with published wetting, mostly read at second hand (Samsonov 1980, Xiao 1996, Nicholas 1998, Frage 2002, and others). Nearly all is of liquid drops, whose works were divided by 0.78, the median ratio of the liquids' measured tensions to the calculated surface energies. Only six pairs on these crystals were scored, too few for a verdict. Changes between Ag, Cu, Co and Ni on TiN were 0.89 J/m² off, against 1.68 for predicting none. The one change of substrate was 2.7 J/m² off, against a single doubtful angle for Co on ZrN, so the least change is supported only for a change of metal. On TiN and TiC, Ag, Cu, Co and Sn came out 0.5 to 1.2 J/m² too high. Pairs that reacted in the laboratory or were disputed were left out, though some are allowed here, such as Co on TiC. The angle was not scored, and the height is unchecked. Those six are all on the rock salt structure. Two that were found later, Cu on Mo₂C and Ag on Ti₂SnC, were missed by 0.1 and 0.2 J/m². The second was calculated to wet fully, so its value is just twice silver's surface energy. The other structures are unchecked, as are films of Sb, Bi and compounds.", "properties": {"work of adhesion": {"bar": "missed, with an error in a change of 1.30 J/m² where at most 0.45 was allowed, on 4 independent changes where 8 were needed", "least_change_taken_as_resolved": "1.5 J/m²"}}}, "warnings": ["This face's ending names its highest atoms, or an ionic crystal's highest cation, which needn't make up its whole outer plane.", "The film is perfectly ordered, and none of its elements is let gather at a face. Its contact angle is only formal."], "work_of_adhesion_J_per_m2": 2.84, "work_to_part_J_per_m2": 2.84, "work_to_part_before_sides_relax_J_per_m2": 4.0, "work_to_part_by_PET_MAD_J_per_m2": 2.15, "contact_angle_degrees": 54, "metal_surface_energy_J_per_m2": 1.78, "ceramic_surface_energy_mean_of_both_faces_J_per_m2": 2.78, "first_layer_above_highest_ceramic_atom_angstrom": 2.16, "first_layer_to_nearest_ceramic_atom": {"N–Al": {"least_angstrom": 6.33, "mean_angstrom": 6.99}, "N–Ta": {"least_angstrom": 2.24, "mean_angstrom": 2.41}, "N–C": {"least_angstrom": 2.87, "mean_angstrom": 3.61}, "Ti–Al": {"least_angstrom": 7.21, "mean_angstrom": 7.27}, "Ti–Ta": {"least_angstrom": 2.63, "mean_angstrom": 2.77}, "Ti–C": {"least_angstrom": 3.68, "mean_angstrom": 3.86}}, "in_the_top_angstrom_of_a_cell_of_the_bare_face": "1 Ta", "area_angstrom2": 97.9, "film_principal_strains": [0.0271, -0.0296], "angle_as_laid_between_film_shortest_in_plane_bond_and_face_shortest_repeat_degrees": 3.2, "k_mesh": [3, 3, 1], "crystals": ["Ta₂AlC is indexed in P63/mmc, with a = 3.069 Å, c = 13.909 Å, as DFT relaxed it. It started from the Materials Project's entry mp-1025441, which PET-MAD relaxed first."], "structure_relaxed_by_PET_MAD": {"cell_angstrom": [[-9.206, 0.0, 0.0], [3.069, -10.63, 0.0], [0.0, 0.0, 31.523]], "elements": ["Al", "Al", "Al", "Al", "Al", "Al", "Al", "Al", "Al", "Al", "Al", "Al", "Ta", "Ta", "Ta", "Ta", "Ta", "Ta", "Ta", "Ta", "Ta", "Ta", "Ta", "Ta", "C", "C", "C", "C", "C", "C", "C", "C", "C", "C", "C", "C", "Ta", "Ta", "Ta", "Ta", "Ta", "Ta", "Ta", "Ta", "Ta", "Ta", "Ta", "Ta", "Al", "Al", "Al", "Al", "Al", "Al", "Al", "Al", "Al", "Al", "Al", "Al", "Ta", "Ta", "Ta", "Ta", "Ta", "Ta", "Ta", "Ta", "Ta", "Ta", "Ta", "Ta", "C", "C", "C", "C", "C", "C", "C", "C", "C", "C", "C", "C", "Ta", "Ta", "Ta", "Ta", "Ta", "Ta", "Ta", "Ta", "Ta", "Ta", "Ta", "Ta", "Ti", "Ti", "Ti", "Ti", "Ti", "Ti", "Ti", "Ti", "Ti", "Ti", "Ti", "N", "N", "N", "N", "N", "N", "N", "N", "N", "N", "N", "Ti", "Ti", "Ti", "Ti", "Ti", "Ti", "Ti", "Ti", "Ti", "Ti", "Ti", "N", "N", "N", "N", "N", "N", "N", "N", "N", "N", "N", "Ti", "Ti", "Ti", "Ti", "Ti", "Ti", "Ti", "Ti", "Ti", "Ti", "Ti", "N", "N", "N", "N", "N", "N", "N", "N", "N", "N", "N", "Ti", "Ti", "Ti", "Ti", "Ti", "Ti", "Ti", "Ti", "Ti", "Ti", "Ti", "N", "N", "N", "N", "N", "N", "N", "N", "N", "N", "N"], "positions_angstrom": [[-4.606, -6.2, 5.5], [-6.14, -3.542, 5.5], [-7.674, -0.884, 5.5], [-1.537, -6.2, 5.5], [-3.071, -3.542, 5.5], [-4.606, -0.884, 5.5], [-3.071, -8.857, 5.5], [1.532, -6.2, 5.5], [-0.003, -3.542, 5.5], [-1.537, -0.884, 5.5], [-0.003, -8.857, 5.5], [-6.14, -8.857, 5.5], [-3.074, -7.084, 7.719], [-4.609, -4.426, 7.719], [-6.143, -1.768, 7.719], [-0.006, -7.084, 7.719], [-1.54, -4.426, 7.719], [-3.074, -1.768, 7.719], [-1.54, -9.741, 7.719], [-6.143, -7.084, 7.719], [-7.677, -4.426, 7.719], [-0.006, -1.768, 7.719], [1.529, -9.741, 7.719], [-4.609, -9.741, 7.719], [-4.606, -7.971, 8.976], [-6.14, -5.314, 8.976], [-7.675, -2.656, 8.976], [-1.537, -7.971, 8.976], [-3.072, -5.314, 8.976], [-4.606, -2.656, 8.976], [-3.072, -10.629, 8.976], [1.532, -7.971, 8.976], [-0.003, -5.314, 8.976], [-1.537, -2.656, 8.976], [-0.003, -10.629, 8.976], [3.066, -10.629, 8.976], [-4.603, -6.201, 10.237], [-6.137, -3.543, 10.237], [-7.672, -0.886, 10.237], [-1.534, -6.201, 10.237], [-3.069, -3.543, 10.237], [-4.603, -0.886, 10.237], [-3.069, -8.858, 10.237], [1.534, -6.201, 10.237], [0.0, -3.543, 10.237], [-1.534, -0.886, 10.237], [0.0, -8.858, 10.237], [-6.137, -8.858, 10.237], [-3.088, -7.073, 12.496], [-4.596, -4.471, 12.48], [-6.14, -1.779, 12.457], [-0.023, -7.07, 12.499], [-1.563, -4.474, 12.484], [-3.034, -1.81, 12.468], [-1.527, -9.691, 12.476], [-6.16, -7.084, 12.501], [-7.697, -4.464, 12.482], [-0.009, -1.792, 12.474], [1.546, -9.727, 12.49], [-4.614, -9.695, 12.483], [-4.622, -6.211, 14.782], [-6.145, -3.564, 14.666], [-7.668, -0.864, 14.66], [-1.574, -6.213, 14.799], [-3.073, -3.572, 14.734], [-4.562, -0.874, 14.619], [-3.047, -8.822, 14.741], [1.5, -6.212, 14.769], [-0.068, -3.6, 14.709], [-1.507, -0.895, 14.703], [0.035, -8.831, 14.736], [-6.123, -8.832, 14.772], [-4.613, -7.991, 16.042], [-6.189, -5.288, 15.985], [-7.71, -2.664, 15.827], [-1.523, -7.969, 16.05], [-3.154, -5.341, 16.061], [-4.594, -2.626, 15.914], [-6.077, 0.001, 15.905], [1.556, -7.952, 16.048], [-0.095, -5.336, 16.091], [-1.554, -2.709, 16.004], [-2.976, 0.019, 15.918], [-9.166, -0.014, 15.96], [-3.118, -7.211, 17.394], [-4.719, -4.329, 17.278], [-6.175, -1.789, 17.064], [-0.009, -7.101, 17.32], [-1.753, -4.488, 17.396], [-3.084, -1.712, 17.154], [-1.434, -9.838, 17.134], [-6.12, -6.967, 17.374], [-7.776, -4.335, 17.177], [0.03, -1.837, 17.172], [1.718, -9.698, 17.335], [-4.506, -9.835, 17.265], [-3.768, -15.418, 19.683], [-7.86, -7.639, 19.748], [-5.101, -8.496, 19.684], [-5.976, -11.265, 19.682], [-6.515, -14.241, 19.677], [-7.49, -17.147, 19.73], [-8.848, -10.542, 19.668], [-9.372, -13.515, 19.682], [-1.059, -16.297, 19.681], [-11.571, -9.357, 19.671], [-3.037, -12.367, 19.74], [-2.944, -17.288, 19.625], [-7.02, -9.54, 19.629], [-4.135, -10.383, 19.563], [-4.618, -13.291, 18.678], [-5.652, -16.267, 19.558], [-9.697, -8.49, 19.591], [-7.672, -12.392, 19.648], [-8.338, -15.247, 19.646], [-3.209, -7.502, 19.629], [-10.738, -11.498, 18.571], [-1.998, -14.398, 19.568], [-2.082, -14.312, 21.75], [-2.934, -17.23, 21.788], [-3.212, -7.546, 21.788], [-4.059, -10.459, 21.752], [-4.869, -13.352, 21.902], [-5.692, -16.236, 21.78], [-6.887, -9.507, 21.782], [-7.675, -12.388, 21.777], [-8.464, -15.275, 21.782], [-9.66, -8.534, 21.784], [-10.476, -11.422, 21.901], [-3.88, -15.29, 21.779], [-7.825, -7.566, 21.805], [-5.043, -8.532, 21.774], [-5.871, -11.411, 21.785], [-6.666, -14.312, 21.783], [-7.524, -17.212, 21.801], [-8.681, -10.466, 21.781], [-9.47, -13.372, 21.79], [-1.1, -16.249, 21.774], [-11.469, -9.479, 21.782], [-3.073, -12.39, 21.76], [-3.908, -15.286, 23.91], [-7.813, -7.556, 23.91], [-5.024, -8.522, 23.91], [-5.861, -11.421, 23.91], [-6.698, -14.32, 23.91], [-7.534, -17.219, 23.91], [-8.65, -10.455, 23.91], [-9.487, -13.354, 23.91], [-1.118, -16.253, 23.91], [-11.44, -9.488, 23.91], [-3.071, -12.387, 23.91], [-2.931, -17.219, 23.91], [-6.837, -9.488, 23.91], [-4.047, -10.455, 23.91], [-4.884, -13.354, 23.91], [-5.721, -16.253, 23.91], [-9.627, -8.522, 23.91], [-7.674, -12.387, 23.91], [-8.511, -15.286, 23.91], [-3.21, -7.556, 23.91], [-10.464, -11.421, 23.91], [-2.094, -14.32, 23.91], [-2.094, -14.32, 26.023], [-2.931, -17.219, 26.023], [-3.21, -7.556, 26.023], [-4.047, -10.455, 26.023], [-4.884, -13.354, 26.023], [-5.721, -16.253, 26.023], [-6.837, -9.488, 26.023], [-7.674, -12.387, 26.023], [-8.511, -15.287, 26.023], [-9.627, -8.522, 26.023], [-10.464, -11.421, 26.023], [-3.908, -15.286, 26.023], [-7.813, -7.556, 26.023], [-5.024, -8.522, 26.023], [-5.861, -11.421, 26.023], [-6.698, -14.32, 26.023], [-7.534, -17.219, 26.023], [-8.65, -10.455, 26.023], [-9.487, -13.354, 26.023], [-1.118, -16.253, 26.023], [-11.44, -9.488, 26.023], [-3.071, -12.387, 26.023]]}, "structure_relaxed_by_DFT": {"cell_angstrom": [[-9.206, 0.0, 0.0], [3.069, -10.63, 0.0], [0.0, 0.0, 31.523]], "elements": ["Al", "Al", "Al", "Al", "Al", "Al", "Al", "Al", "Al", "Al", "Al", "Al", "Ta", "Ta", "Ta", "Ta", "Ta", "Ta", "Ta", "Ta", "Ta", "Ta", "Ta", "Ta", "C", "C", "C", "C", "C", "C", "C", "C", "C", "C", "C", "C", "Ta", "Ta", "Ta", "Ta", "Ta", "Ta", "Ta", "Ta", "Ta", "Ta", "Ta", "Ta", "Al", "Al", "Al", "Al", "Al", "Al", "Al", "Al", "Al", "Al", "Al", "Al", "Ta", "Ta", "Ta", "Ta", "Ta", "Ta", "Ta", "Ta", "Ta", "Ta", "Ta", "Ta", "C", "C", "C", "C", "C", "C", "C", "C", "C", "C", "C", "C", "Ta", "Ta", "Ta", "Ta", "Ta", "Ta", "Ta", "Ta", "Ta", "Ta", "Ta", "Ta", "Ti", "Ti", "Ti", "Ti", "Ti", "Ti", "Ti", "Ti", "Ti", "Ti", "Ti", "N", "N", "N", "N", "N", "N", "N", "N", "N", "N", "N", "Ti", "Ti", "Ti", "Ti", "Ti", "Ti", "Ti", "Ti", "Ti", "Ti", "Ti", "N", "N", "N", "N", "N", "N", "N", "N", "N", "N", "N", "Ti", "Ti", "Ti", "Ti", "Ti", "Ti", "Ti", "Ti", "Ti", "Ti", "Ti", "N", "N", "N", "N", "N", "N", "N", "N", "N", "N", "N", "Ti", "Ti", "Ti", "Ti", "Ti", "Ti", "Ti", "Ti", "Ti", "Ti", "Ti", "N", "N", "N", "N", "N", "N", "N", "N", "N", "N", "N"], "positions_angstrom": [[-4.606, -6.2, 5.5], [-6.14, -3.542, 5.5], [-7.674, -0.884, 5.5], [-1.537, -6.2, 5.5], [-3.071, -3.542, 5.5], [-4.606, -0.884, 5.5], [-3.071, -8.857, 5.5], [1.532, -6.2, 5.5], [-0.003, -3.542, 5.5], [-1.537, -0.884, 5.5], [-0.003, -8.857, 5.5], [-6.14, -8.857, 5.5], [-3.074, -7.084, 7.719], [-4.609, -4.426, 7.719], [-6.143, -1.768, 7.719], [-0.006, -7.084, 7.719], [-1.54, -4.426, 7.719], [-3.074, -1.768, 7.719], [-1.54, -9.741, 7.719], [-6.143, -7.084, 7.719], [-7.677, -4.426, 7.719], [-0.006, -1.768, 7.719], [1.529, -9.741, 7.719], [-4.609, -9.741, 7.719], [-4.606, -7.971, 8.976], [-6.14, -5.314, 8.976], [-7.675, -2.656, 8.976], [-1.537, -7.971, 8.976], [-3.072, -5.314, 8.976], [-4.606, -2.656, 8.976], [-3.072, -10.629, 8.976], [1.532, -7.971, 8.976], [-0.003, -5.314, 8.976], [-1.537, -2.656, 8.976], [-0.003, -10.629, 8.976], [3.066, -10.629, 8.976], [-4.603, -6.201, 10.237], [-6.137, -3.543, 10.237], [-7.672, -0.886, 10.237], [-1.534, -6.201, 10.237], [-3.069, -3.543, 10.237], [-4.603, -0.886, 10.237], [-3.069, -8.858, 10.237], [1.534, -6.201, 10.237], [0.0, -3.543, 10.237], [-1.534, -0.886, 10.237], [0.0, -8.858, 10.237], [-6.137, -8.858, 10.237], [-3.084, -7.086, 12.475], [-4.6, -4.449, 12.456], [-6.135, -1.769, 12.438], [-0.019, -7.063, 12.472], [-1.57, -4.464, 12.456], [-3.039, -1.796, 12.446], [-1.526, -9.708, 12.453], [-6.155, -7.085, 12.475], [-7.679, -4.451, 12.453], [0.013, -1.779, 12.443], [1.543, -9.729, 12.462], [-4.594, -9.721, 12.455], [-4.626, -6.214, 14.74], [-6.152, -3.56, 14.644], [-7.666, -0.873, 14.643], [-1.566, -6.213, 14.754], [-3.08, -3.573, 14.7], [-4.57, -0.876, 14.606], [-3.049, -8.845, 14.714], [1.503, -6.21, 14.722], [-0.06, -3.59, 14.657], [-1.504, -0.897, 14.66], [0.032, -8.829, 14.689], [-6.109, -8.85, 14.717], [-4.613, -7.996, 15.996], [-6.18, -5.295, 15.935], [-7.732, -2.675, 15.796], [-1.524, -7.971, 15.996], [-3.147, -5.342, 16.0], [-4.599, -2.622, 15.887], [-6.072, -0.003, 15.896], [1.574, -7.965, 15.978], [-0.071, -5.331, 16.026], [-1.538, -2.695, 15.948], [-2.979, 0.026, 15.86], [-9.17, -0.009, 15.917], [-3.124, -7.182, 17.321], [-4.708, -4.345, 17.217], [-6.181, -1.796, 17.016], [0.004, -7.115, 17.264], [-1.726, -4.484, 17.302], [-3.058, -1.693, 17.092], [-1.397, -9.813, 17.109], [-6.132, -6.97, 17.301], [-7.757, -4.338, 17.14], [0.033, -1.837, 17.148], [1.716, -9.704, 17.245], [-4.515, -9.83, 17.221], [-3.762, -15.41, 19.626], [-7.831, -7.63, 19.67], [-5.096, -8.483, 19.614], [-5.944, -11.255, 19.64], [-6.529, -14.218, 19.626], [-7.509, -17.126, 19.654], [-8.798, -10.564, 19.591], [-9.397, -13.51, 19.602], [-1.076, -16.298, 19.618], [-11.587, -9.333, 19.601], [-3.025, -12.389, 19.648], [-2.944, -17.28, 19.554], [-7.008, -9.536, 19.562], [-4.112, -10.381, 19.486], [-4.61, -13.288, 18.661], [-5.658, -16.246, 19.432], [-9.685, -8.475, 19.409], [-7.656, -12.385, 19.525], [-8.335, -15.228, 19.548], [-3.202, -7.488, 19.549], [-10.734, -11.55, 18.524], [-2.005, -14.383, 19.494], [-2.063, -14.335, 21.669], [-2.93, -17.235, 21.711], [-3.203, -7.54, 21.708], [-4.054, -10.435, 21.665], [-4.862, -13.355, 21.824], [-5.686, -16.238, 21.67], [-6.89, -9.504, 21.701], [-7.663, -12.39, 21.674], [-8.45, -15.27, 21.683], [-9.655, -8.521, 21.656], [-10.461, -11.41, 21.824], [-3.876, -15.289, 21.707], [-7.825, -7.561, 21.715], [-5.038, -8.524, 21.699], [-5.861, -11.41, 21.709], [-6.655, -14.303, 21.706], [-7.514, -17.209, 21.709], [-8.681, -10.468, 21.698], [-9.462, -13.364, 21.702], [-1.09, -16.248, 21.704], [-11.457, -9.472, 21.696], [-3.058, -12.384, 21.668], [-3.899, -15.285, 23.826], [-7.805, -7.554, 23.826], [-5.015, -8.521, 23.826], [-5.852, -11.42, 23.826], [-6.689, -14.319, 23.826], [-7.526, -17.218, 23.826], [-8.642, -10.453, 23.826], [-9.478, -13.352, 23.826], [-1.109, -16.252, 23.826], [-11.431, -9.487, 23.826], [-3.062, -12.386, 23.826], [-2.923, -17.218, 23.826], [-6.828, -9.487, 23.826], [-4.039, -10.453, 23.826], [-4.876, -13.352, 23.826], [-5.712, -16.252, 23.826], [-9.618, -8.521, 23.826], [-7.665, -12.386, 23.826], [-8.502, -15.285, 23.826], [-3.202, -7.554, 23.826], [-10.455, -11.42, 23.826], [-2.086, -14.319, 23.826], [-2.086, -14.319, 25.938], [-2.923, -17.218, 25.938], [-3.202, -7.554, 25.938], [-4.039, -10.453, 25.938], [-4.876, -13.352, 25.938], [-5.712, -16.252, 25.938], [-6.828, -9.487, 25.938], [-7.665, -12.386, 25.938], [-8.502, -15.285, 25.938], [-9.618, -8.521, 25.938], [-10.455, -11.42, 25.938], [-3.899, -15.285, 25.938], [-7.805, -7.554, 25.938], [-5.015, -8.521, 25.938], [-5.852, -11.42, 25.938], [-6.689, -14.319, 25.938], [-7.526, -17.218, 25.938], [-8.642, -10.453, 25.938], [-9.478, -13.352, 25.938], [-1.109, -16.252, 25.938], [-11.431, -9.487, 25.938], [-3.062, -12.386, 25.938]]}, "run_times": ["search of a film's placings with PET-MAD (184 atoms): 176 s on 16 vCPUs (AMD EPYC).", "r²SCAN+rVV10 relaxation of a slab, 5 runs (88 to 184 atoms): 44 to 1,038 s each on 16 vCPUs (AMD EPYC, Intel Xeon)."]}